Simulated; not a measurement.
{"formula": "Y3RhPt2Zn2Sn", "space_group": "Amm2", "property": "orbital make-up of the electronic states", "method": {"name": "r²SCAN, with Löwdin's projections of the states", "program": "our DFT code", "known_error": "In our tests on 61 crystals, our DFT code and VASP agreed within 0.05 eV on a centre and 1 point on a share nine times in ten, but another choice of orbitals often changes a share by 10 to 60% of itself, and typically moves a centre by 0.1 eV, or by 0.3 for an early metal's d and 0.7 for a metal's p."}, "notes": ["Our DFT code projects the states on free atoms' orbitals, made orthogonal by Löwdin's method, and our own script averages over energy, so counts and shares are approximate.", "A shell's centre is the mean energy of the middle 80% of its filled states, over all its element's atoms, and its marks are the means around their 10% and 90% points. Its count includes its share of the bonds, so a formally empty shell has one too.", "In our tests against measurement (in arXiv:1505.05245 and arXiv:2007.11150), r²SCAN put the d states of Zn and Cd 1.6 to 3.2 eV too high.", "Energies are from the Fermi level, and states are counted down to −12 eV, or −17 for Y 4d, Zn 3d, Sn 5s and Sn 5p. A shell may have gaps between its marks, so its centre is a mean and needn't be a level. Weight in a distant band can pull a mark far out, and the centre too.", "Densities of states are of both spins, and are converged to about 5%, except beside narrow peaks and in dips. Those at the Fermi level are averaged over about 0.1 eV, so beside a steep edge they take in its tail.", "The rest of the states lies in shells that aren't named, such as most elements' outer s, or in no orbital, as between the atoms. Most metals' empty p shells aren't projected on, so their neighbours' counts and shares take in part of that weight.", "The d shell of Y is wide enough to take in part of the neighbours' states, so its weight in the filled states and at the Fermi level can be too high.", "These states are calculated without spin–orbit coupling, which would split Pt 5d and Sn 5p."], "values": {"filled_shells": {"Y 4d": {"electrons_per_atom": 2.1, "centre_eV": -2.7, "lower_mark_eV": -5.6, "upper_mark_eV": -0.3}, "Rh 4d": {"electrons_per_atom": 8.6, "centre_eV": -2.34, "lower_mark_eV": -4.0, "upper_mark_eV": -1.1}, "Pt 5d": {"electrons_per_atom": 9.1, "centre_eV": -3.56, "lower_mark_eV": -4.5, "upper_mark_eV": -2.5}, "Zn 3d": {"electrons_per_atom": 10.0, "centre_eV": -7.16, "lower_mark_eV": -7.3, "upper_mark_eV": -7.0}, "Sn 5s": {"electrons_per_atom": 1.4, "centre_eV": -7.95, "lower_mark_eV": -9.2, "upper_mark_eV": -2.7}, "Sn 5p": {"electrons_per_atom": 2.9, "centre_eV": -3.12, "lower_mark_eV": -5.6, "upper_mark_eV": -0.4}}, "states_at_the_fermi_level_per_eV_per_atom": 0.62, "mean_states_per_eV_per_atom_in_ranges_from_the_fermi_level": {"−1.5 to 0 eV": 0.47, "−0.3 to 0 eV": 0.63, "0 to 0.3 eV": 0.65, "0 to 1.5 eV": 0.49}, "shares_at_the_fermi_level_percent": {"Y 4d": 48, "Sn 5p": 11, "Rh 4d": 9, "Pt 5d": 6, "Sn 5s": 1, "the rest": 26}, "states_at_the_fermi_level_per_eV_per_atom_of_its_element": {"Y 4d": 0.9, "Rh 4d": 0.5, "Pt 5d": 0.16, "Zn 3d": 0.009, "Sn 5s": 0.033, "Sn 5p": 0.6}}, "structure": {"cell": {"a": 3.848, "b": 12.785, "c": 7.341}, "sites": [["Y", "2a", 0, 0, 0], ["Y", "4d", 0, 0.2067, 0.4009], ["Rh", "2a", 0, 0, 0.6156], ["Pt", "4e", 0.5, 0.1672, 0.1035], ["Zn", "4e", 0.5, 0.1268, 0.728], ["Sn", "2b", 0.5, 0, 0.3642]], "relaxed_in": "r²SCAN", "starting_structure": "a calculated one from the Open Quantum Materials Database"}, "ground_state": {"method": "r²SCAN", "program": "our DFT code", "energy_above_hull_meV_per_atom": 31, "magnetic_order": "none"}, "notes_on_the_results": {"notes": ["Within 1.5 eV of the Fermi level the density of states, per eV and atom and averaged over about 0.1 eV, is highest (0.68) at −0.25 eV. It stays above half of that from −1.33 to +1.18 eV. Within 1.5 eV of the Fermi level it is lowest (0.25) at +1.35 eV."]}, "run_times": {"this_property": ["Our DFT code, r²SCAN single point with density of states (9 atoms, 324 k-points, 2,057-point k-mesh for the density of states): 47 s on 16 vCPUs (AMD EPYC)."]}}